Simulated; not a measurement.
{"formula": "C7H4Ag2O6S", "space_group": "C2/c", "property": "orbital make-up of the electronic states", "method": {"name": "r²SCAN+rVV10, with Löwdin's projections of the states", "program": "our DFT code", "known_error": "In our tests on 61 crystals, our DFT code and VASP agreed within 0.05 eV on a centre and 1 point on a share nine times in ten, but another choice of orbitals often changes a share by 10 to 60% of itself, and typically moves a centre by 0.1 eV, or by 0.3 for an early metal's d and 0.7 for a metal's p."}, "notes": ["Our DFT code projects the states on free atoms' orbitals, made orthogonal by Löwdin's method, and our own script averages over energy, so counts and shares are approximate.", "A shell's centre is the mean energy of the middle 80% of its filled states, over all its element's atoms, and its marks are the means around their 10% and 90% points. Its count includes its share of the bonds, so a formally empty shell has one too.", "Energies are from the valence-band top, and states are counted down to −12 eV. A shell may have gaps between its marks, so its centre is a mean and needn't be a level. Weight in a distant band can pull a mark far out, and the centre too.", "The shares of the highest filled and the lowest empty state are means over any states that are degenerate with them. Those within 0.3 eV can differ, since a flatter band nearby can outweigh that state.", "The rest of the states lies in shells that aren't named, such as most elements' outer s, or in no orbital, as between the atoms. Most metals' empty p shells aren't projected on, so their neighbours' counts and shares take in part of that weight.", "The remaining notes are on the crystal's structure and ground state.", "r²SCAN+rVV10 puts Cu's and Ag's filled d levels too high, so such a compound's gap is typically 0.6 to 1.1 eV too narrow, and can close."], "caution": "Some of these results are doubtful; see the notes after them.", "structure": {"cell": {"a": 19.048, "b": 8.177, "c": 11.267, "beta": 106.7}, "sites": [["Ag", "8f", 0.0151, 0.1424, 0.4053], ["Ag", "8f", 0.0412, 0.4714, 0.1242], ["H", "8f", 0.1186, 0.1487, 0.9515], ["H", "8f", 0.149, 0.2449, 0.2633], ["H", "8f", 0.2366, 0.2925, 0.7971], ["H", "8f", 0.2404, 0.0885, 0.9576], ["C", "8f", 0.1279, 0.4465, 0.4393], ["C", "8f", 0.176, 0.0102, 0.5698], ["C", "8f", 0.1763, 0.1187, 0.6664], ["C", "8f", 0.1974, 0.4206, 0.4053], ["C", "8f", 0.1978, 0.3133, 0.3095], ["C", "8f", 0.2386, 0.2077, 0.7246], ["C", "8f", 0.2393, 0.006, 0.0323], ["O", "8f", 0.0394, 0.2121, 0.6155], ["O", "8f", 0.0687, 0.3991, 0.3589], ["O", "8f", 0.0783, 0.0235, 0.2509], ["O", "8f", 0.1138, 0.0754, 0.0192], ["O", "8f", 0.1188, 0.2497, 0.8252], ["O", "8f", 0.1318, 0.4886, 0.0413], ["S", "8f", 0.098, 0.1413, 0.718]], "relaxed_in": "r²SCAN+rVV10", "starting_structure": "a measured one from the Crystallography Open Database"}, "values": {"filled_shells": {"Ag 4d": {"electrons_per_atom": 9.9, "centre_eV": -1.84, "lower_mark_eV": -3.4, "upper_mark_eV": -0.7}, "H 1s": {"electrons_per_atom": 0.6, "centre_eV": -6.37, "lower_mark_eV": -10.3, "upper_mark_eV": -3.5}, "C 2p": {"electrons_per_atom": 2.6, "centre_eV": -5.01, "lower_mark_eV": -9.3, "upper_mark_eV": -1.0}, "O 2p": {"electrons_per_atom": 4.8, "centre_eV": -4.27, "lower_mark_eV": -8.1, "upper_mark_eV": -1.2}, "S 3p": {"electrons_per_atom": 1.3, "centre_eV": -7.36, "lower_mark_eV": -8.5, "upper_mark_eV": -4.4}}, "shares_within_0.3_eV_of_the_valence_band_top_percent": {"Ag 4d": 35, "O 2p": 32, "C 2p": 31, "the rest": 3}, "shares_within_0.3_eV_of_the_conduction_band_bottom_percent": {"C 2p": 65, "O 2p": 16, "S 3p": 2, "Ag 4d": 1, "the rest": 16}, "shares_of_the_highest_filled_state_percent": {"Ag 4d": 54, "O 2p": 40, "C 2p": 2, "the rest": 3}, "shares_of_the_lowest_empty_state_percent": {"C 2p": 69, "O 2p": 15, "S 3p": 2, "Ag 4d": 1, "the rest": 12}}, "ground_state": {"method": "r²SCAN+rVV10", "program": "our DFT code", "energy_above_hull_meV_per_atom": 236, "magnetic_order": "none"}, "notes_on_the_results": {"notes": ["What a shell has below the lowest energy that is counted, as in the 2s bands of N, O and F, is left out, so its count can be short. That limit may run through a band here, so the marks and centres of H 1s may depend on it.", "The remaining notes are on the crystal's structure and ground state.", "Its volume ends 5% smaller than in the measured structure from which it began."]}, "run_times": {"this_property": ["Our DFT code, r²SCAN+rVV10 single point with density of states (80 atoms, 48 k-points, 384-point k-mesh for the density of states): 14 min on 16 vCPUs (Intel Xeon)."]}}